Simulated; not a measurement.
{"step": "CH3CH2CH2C* → CH3CH2CHC* + H*", "face": "Ir(111)", "about": "Part of a network of reactions for the thermal atomic layer deposition of Ir on itself. The slab was cut from the crystal at rev-vdW-DF2's lattice (a = 3.859 Å), and is 11.1 Å thick, with its lowest 67% of atoms held. In rev-vdW-DF2's tests of this slab with Cl, CO and an adatom, a finer k-mesh than the energies' moved an energy of adsorption by up to 0.02 eV (1.0%), a wider cell (where the site was the same) by 0.05 eV (2.3%), and more held layers by 0.06 eV (2.9%), where the percentages are of those energies' mean size.", "method": "Plane-wave PAW DFT in our DFT code. rev-vdW-DF2 made the structures and vibrations, from starts that learned potentials proposed, and r²SCAN+rVV10, optB88-vdW and RPBE are single points on those structures. optB88-vdW is close kin to rev-vdW-DF2, so their agreement shows little, and RPBE has no dispersion, so it binds large fragments too weakly. A star marks what is adsorbed. Each fragment is alone in its cell on a clean face, where a film that grows is crowded and rough. Energies are electronic, with no zero-point energy unless they say so. The slab is Ir96, with its lowest 64 atoms held, in a cell of 1.03 nm² by 30 Å, with a dipole correction. Its k-mesh is 2×2 shifted for structures and 3×3 shifted for energies, which are extrapolated from a Gaussian smearing of 0.2 eV. Each energy had a search for lower electronic states. rev-vdW-DF2's also tested for a magnet, and the other methods have spin only where it found one. Wavenumbers are with the slab held still, so by the reduced mass the stretch of a bond to one of its atoms is too low, by up to about half where that atom is much the lighter. Reactants and products are each at their lowest found, and apart, from runs that aren't among those timed here. Atoms count as bonded within 1.22 times the sum of their covalent radii plus 0.1 Å, and hollows of different stacking aren't told apart.", "search": "The learned potential PET-MAD began 18 scans and 40 guesses with the bonds half made, and refined the lowest, which it also tried at 24 other places. Another learned potential climbed from 32 copies of the lowest tops. DFT tried 3 of the lowest paths, and a lower one may exist. Moves between sites and conformers are taken to be faster than the step. One calculator jumped between all these structures, which is the likely cause of any warning on its trajectory's energy.", "known_errors": ["Against 15 barriers of small molecules on Ru, Rh, Ir and NiAl, derived from measurements (three are those of functionals that match molecular beams, one of them RPBE), the mean absolute error was 0.41 eV (46% of the mean size) in rev-vdW-DF2, 0.50 (55%) in r²SCAN+rVV10, 0.35 (39%) in optB88-vdW and 0.16 (18%) in RPBE. On average rev-vdW-DF2 put the 7 from the gas 0.56 eV (77%) too low, the 5 splittings on the surface 0.29 eV (31%) too low and the 3 recombinations 0.28 eV (22%) too high. In rev-vdW-DF2, 29 differences between them of over 0.2 eV (0.87 on average) were 58% off, and 86% had the right sign. So rev-vdW-DF2 missed our pass mark (0.2 eV and 25%, with differences under 50% off and 85% right in sign). RPBE met it. Trends between faces are barely tested. No measured case had a halogen, a precursor or a large ligand, or was on Mo or a silicide.", "A random 162 steps were searched again on PET-MAD alone, about three times as hard and from another seed. In rev-vdW-DF2 its top was over 0.1 eV lower (about 14% of a typical barrier) in 24, and that much higher in 11. Only 10 of the lower ones were converged saddles that lead to the products, and those were at most 0.5 eV lower.", "As a test of the program alone, VASP made r²SCAN+rVV10 single points on the same structures for 1099 steps of smaller fragments without spin. Its barriers differed from our DFT code's by a mean 0.004 eV (0.6% of their mean size), and by at most 0.03."], "outcome": "The top is a saddle that was converged on DFT's forces, with a negative curvature along its mode. DFT relaxations from its two sides gave the structures before and after it. Those could stop at 0.05 eV/Å, so either may be a shelf and no true minimum.", "top_above_the_reactants_eV": {"rev-vdW-DF2": 0.72, "r²SCAN+rVV10": 0.64, "optB88-vdW": 0.81, "RPBE": 0.98, "range": "0.34 eV, 43% of their mean size (0.17 eV without RPBE)"}, "reaction_energy_eV": {"rev-vdW-DF2": -0.01, "r²SCAN+rVV10": -0.13, "optB88-vdW": 0.05, "RPBE": 0.3, "range": "0.43 eV, 351% of their mean size (0.18 eV without RPBE)", "signs": "differ"}, "rates": {"about": "By transition-state theory, at kT/h over the highest in free energy of the top and the two sides, with no tunnelling, diffusion or count of equivalent paths. Where two fragments meet, a constant is per site, and is to be multiplied by both coverages. The adsorbate's atoms vibrate harmonically on a rigid slab, with imaginary modes and those under 50 cm⁻¹ raised to that, which understates the entropy of what is loosely bound.", "°C": [200, 300, 400], "forward": {"rev-vdW-DF2_zero_point_change_to_the_top_eV": -0.15, "rev-vdW-DF2_prefactor_over_the_top_at_300_°C_per_s": "3.0e+12", "log10_rate_constant_per_s": {"rev-vdW-DF2": [6.3, 7.4, 8.2], "r²SCAN+rVV10": [7.1, 8.1, 8.8], "optB88-vdW": [5.3, 6.6, 7.5], "RPBE": [3.5, 5.1, 6.3], "range": [3.6, 3.0, 2.5], "range_without_RPBE": [1.8, 1.5, 1.3]}}, "backward": {"rev-vdW-DF2_zero_point_change_to_the_top_eV": -0.01, "rev-vdW-DF2_prefactor_over_the_top_at_300_°C_per_s": "9.4e+12", "log10_rate_constant_per_s": {"rev-vdW-DF2": [5.3, 6.7, 7.6], "r²SCAN+rVV10": [4.8, 6.2, 7.3], "optB88-vdW": [5.0, 6.4, 7.4], "RPBE": [5.8, 7.1, 8.0], "range": [1.0, 0.9, 0.7], "range_without_RPBE": [0.5, 0.5, 0.3]}}}, "in_rev-vdW-DF2": {"apart": {"CH3CH2CH2C*": "C to 3 Ir", "CH3CH2CHC*": "C to 3 Ir; C to 1 Ir", "H*": "H to 1 Ir"}, "along_the_path": {"before": {"eV_against_the_top_on_the_structures_mesh": -0.7, "parting_C2–H4_Å": 1.11, "bonded": "C to 3 Ir"}, "top": {"eV_against_the_top_on_the_structures_mesh": 0.0, "parting_C2–H4_Å": 1.55, "bonded": "C to 3 Ir; C to 1 Ir; H to 1 Ir"}, "after": {"eV_against_the_top_on_the_structures_mesh": -0.46, "parting_C2–H4_Å": 2.66, "bonded": "C to 3 Ir; C to 1 Ir; H to 3 Ir"}}, "at_the_top": {"bonds_to_the_slab_Å": {"C1–Ir(s)": [1.99, 2.0, 2.12], "C2–Ir(s)": [2.35], "H4–Ir(s)": [1.66]}, "own_bonds_Å": {"C1–C2": 1.44, "C2–C5": 1.51, "C5–C8": 1.53}, "bader_charge_e": -0.18, "bader_charges_e": {"C1": -0.38, "C2": -0.03, "C5": 0.06, "C8": 0.02}, "work_function_eV": {"clean": 5.75, "with_it": 4.8}, "d_band_centre_of_the_bonded_atoms_when_clean_eV": -2.13, "largest_move_of_a_slab_atom_Å": 0.18, "wavenumbers_cm-1": "664i 64 76 126 211 235 275 355 456 461 540 628 764 873 994 1029 1067 1092 1193 1229 1269 1335 1366 1402 1443 1446 1915 2905 2928 2940 2989 2992 3020", "structure_Å": "C1 0.00 0.00 1.29; C2 0.83 -0.48 2.36; H3 0.45 -1.38 2.87; H4 1.97 -1.31 1.71; C5 1.63 0.45 3.24; H6 1.93 1.33 2.65; H7 0.93 0.81 4.02; C8 2.85 -0.21 3.89; H9 3.58 -0.50 3.12; H10 3.35 0.48 4.58; H11 2.57 -1.12 4.45; Ir(s) 0.09 1.57 0.08; Ir(s) 1.54 -0.90 0.16; Ir(s) -1.32 -0.88 0.08"}}, "run_times": ["a search for a fragment's poses with the learned potential PET-MAD (107 atoms): 351 s on 16 vCPUs (AMD EPYC).", "a search for a step's saddles with the learned potential PET-MAD (107 atoms): 508 s on 16 vCPUs (AMD EPYC).", "rev-vdW-DF2 search for a saddle and its ends in our DFT code, with the learned potential PET-MAD choosing the steps (107 atoms): 1,431 s on 16 vCPUs (AMD EPYC).", "rev-vdW-DF2 relaxation of a slab in our DFT code (96 atoms): 58 s on 16 vCPUs (AMD EPYC).", "rev-vdW-DF2 single point on a slab in our DFT code, with a search for lower electronic states, 3 runs (96 to 107 atoms): 37 to 497 s each on 16 vCPUs (AMD EPYC).", "r²SCAN+rVV10 single point on a slab in our DFT code, with a search for lower electronic states, 2 runs (96 to 107 atoms): 250 to 276 s each on 16 vCPUs (AMD EPYC).", "optB88-vdW single point on a slab in our DFT code, with a search for lower electronic states, 2 runs (96 to 107 atoms): 70 to 137 s each on 16 vCPUs (AMD EPYC).", "RPBE single point on a slab in our DFT code, with a search for lower electronic states, 2 runs (96 to 107 atoms): 52 to 82 s each on 16 vCPUs (AMD EPYC).", "searches for saddles and their ends with a learned potential, and not DFT (107 atoms): 23 s on one shared H100.", "rev-vdW-DF2 force constants of an adsorbate by finite differences in our DFT code, 2 runs (107 atoms): 956 to 1,029 s each on 16 vCPUs (AMD EPYC)."]}